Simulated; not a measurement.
{"formula": "Mg2OsH6", "space_group": "Fm-3m", "property": "elastic stiffness", "method": {"name": "r²SCAN, from the stresses under strains of about 1% with the atoms relaxed, at 0 K", "program": "dft", "known_error": "In our tests of r²SCAN on semiconductors and insulators without moments, the bulk modulus was typically 6% from the measured one (167 crystals), and the shear modulus 4%, mostly too high (57)."}, "notes": ["The constants are the independent ones, in Voigt's notation.", "The first three moduli are a polycrystal's, as Hill's means of Reuss's and Voigt's bounds, and they give the sound speeds and the Debye temperature. The hydrostatic bulk modulus is a single crystal's, in the limit of zero pressure. The minimum conductivity is Cahill's estimate of what vibrations alone would carry in the same solid fully disordered, at high temperature, and isn't the crystal's.", "An elastically stable crystal can still have unstable vibrations.", "The values leave out spin–orbit coupling.", "The remaining notes are on the crystal's structure and ground state.", "The gap in r²SCAN is typically 20 to 30% too narrow, by our tests.", "With spin–orbit coupling a gap in r²SCAN is usually too narrow, so it needn't be nearer the real one than the gap without."], "structure": {"cell": {"a": 6.644}, "sites": [["Mg", "8c", 0.25, 0.25, 0.25], ["Os", "4a", 0, 0, 0], ["H", "24e", 0.2534, 0, 0]], "relaxed_in": "r²SCAN", "starting_structure": "a calculated one from the Materials Project"}, "values": {"bulk_modulus_GPa": 83.7, "shear_modulus_GPa": 58.9, "young_modulus_GPa": 143, "poisson_ratio": 0.22, "elastically_stable": true, "elastic_constants_GPa": {"C11": 164, "C12": 43.4, "C44": 57.8}, "density_g_per_cm3": 5.55, "hydrostatic_bulk_modulus_GPa": 83.7, "bulk_modulus_bounds_GPa": [83.7, 83.7], "shear_modulus_bounds_GPa": [58.8, 58.9], "universal_anisotropy_index": 0.0, "bulk_over_shear_modulus": 1.42, "young_moduli_along_x_y_z_GPa": [146, 146, 146], "linear_compressibilities_along_x_y_z_per_TPa": [3.98, 3.98, 3.98], "longitudinal_sound_speed_km_per_s": 5.41, "transverse_sound_speed_km_per_s": 3.26, "mean_sound_speed_km_per_s": 3.6, "debye_temperature_K": 533, "minimum_lattice_thermal_conductivity_W_per_m_K": 1.6}, "ground_state": {"method": "r²SCAN", "program": "dft", "energy_above_hull_meV_per_atom": 0, "magnetic_order": "none"}, "run_times": {"this_property": ["r²SCAN relaxation in a fixed cell for the elastic constants, 3 runs (9 atoms, 6×6×6 k-mesh): from 7 s (1 step) to 9 s (4 steps) on 4 vCPUs (AMD EPYC), summing to 24 s."]}}